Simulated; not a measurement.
{"formula": "Ti2RuB2", "space_group": "P4/mbm", "property": "electric field gradients and quadrupole couplings", "method": {"name": "r²SCAN", "program": "dft", "known_error": "In our tests on 74 crystals, 83 quadrupole couplings of various elements lay typically 10% from the measured ones, and within 25% four times in five, though small ones can be far off."}, "notes": ["The gradients are for atoms at rest. Vzz is the tensor's principal value of largest size. A coupling is the size of eQVzz/h, for the isotope's tabulated quadrupole moment Q (Stone, IAEA, INDC(NDS)-0833, 2021)."], "caution": "Some of these results are doubtful; see the notes after them.", "values": {"sites": {"Ti": {"Vzz_1e21_V_per_m2": -1.72, "asymmetry": 0.33, "isotope": "49Ti", "quadrupole_coupling_size_MHz": 10.3, "highest_NQR_line_MHz": 2.18}, "Ru": {"Vzz_1e21_V_per_m2": 11.3, "asymmetry": 0.0, "isotope": "101Ru", "quadrupole_coupling_size_MHz": 126, "highest_NQR_line_MHz": 37.8}, "B": {"Vzz_1e21_V_per_m2": 0.06, "asymmetry": 0.55, "Vzz_axis": "at right angles to c", "isotope": "11B", "quadrupole_coupling_size_MHz": 0.056, "highest_NQR_line_MHz": 0.03}}}, "structure": {"cell": {"a": 5.848, "c": 3.182}, "sites": [["Ti", "4g", 0.1777, 0.6777, 0], ["Ru", "2b", 0, 0, 0.5], ["B", "4h", 0.3908, 0.8908, 0.5]], "relaxed_in": "r²SCAN", "starting_structure": "a calculated one from the Alexandria database"}, "ground_state": {"method": "r²SCAN", "program": "dft", "energy_above_hull_meV_per_atom": 48, "magnetic_order": "none"}, "notes_on_the_results": {"notes": ["By Löwdin's projections, B's p orbital along the axis of Vzz holds 0.96 electrons, and the two across it 0.92 each on average. These counts move charge from anions to cations, so they compare only between sites with like neighbours, and to about 0.03 electron. In our tests an imbalance of under 0.2 electron followed the gradient poorly.", "At Ti and Ru, a coarser mesh of k-points may change the gradient by up to a quarter, or by 0.04 × 10²¹ V/m² where it is small."]}, "run_times": {"this_property": ["r²SCAN single point with electric field gradients (10 atoms, 3,630 k-points): 9 s on 16 vCPUs (AMD EPYC).", "r²SCAN single point with electric field gradients (10 atoms, 1,664 k-points): 12 s on 4 vCPUs (AMD EPYC).", "r²SCAN single point (10 atoms, 784 k-points): 8 s on 4 vCPUs (AMD EPYC).", "Together these used 3.7 vCPU-minutes."]}}